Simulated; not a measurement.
{"formula": "BaCu2GeSeS3", "space_group": "P1", "property": "electric field gradients and quadrupole couplings", "method": {"name": "r²SCAN", "program": "dft", "known_error": "In our tests on 74 crystals, 83 quadrupole couplings of various elements lay typically 10% from the measured ones, and within 25% four times in five, though small ones can be far off."}, "notes": ["The gradients are for atoms at rest. Vzz is the tensor's principal value of largest size. A coupling is the size of eQVzz/h, for the isotope's tabulated quadrupole moment Q (Stone, IAEA, INDC(NDS)-0833, 2021). A site's number counts its element's sites in the structure's order.", "The remaining notes are on the crystal's structure and ground state.", "r²SCAN puts Cu's and Ag's filled d levels too high, so such a compound's gap is typically 0.6 to 1.1 eV too narrow, and can close."], "structure": {"cell": {"a": 6.283, "b": 6.287, "c": 6.332, "alpha": 60.86, "beta": 80.69, "gamma": 61.14}, "sites": [["Ba", "1a", 0, 0, 0], ["Cu", "1a", 0.3333, 0.4901, 0.6599], ["Cu", "1a", 0.6691, 0.4962, 0.3522], ["Ge", "1a", 0.5043, 0.9819, 0.513], ["Se", "1a", 0.4884, 0.3818, 0.1643], ["S", "1a", 0.1747, 0.9377, 0.5024], ["S", "1a", 0.5076, 0.0394, 0.8345], ["S", "1a", 0.8398, 0.6135, 0.5195]], "relaxed_in": "r²SCAN", "starting_structure": "a calculated one from the Open Quantum Materials Database"}, "values": {"sites": {"Ba": {"Vzz_1e21_V_per_m2": 5.72, "asymmetry": 0.53, "isotope": "137Ba", "quadrupole_coupling_size_MHz": 32.7, "highest_NQR_line_MHz": 17.1}, "Cu1": {"Vzz_1e21_V_per_m2": -9.45, "asymmetry": 0.09, "Vzz_axis": "towards a neighbouring S", "isotope": "63Cu", "quadrupole_coupling_size_MHz": 50.3, "highest_NQR_line_MHz": 25.2}, "Cu2": {"Vzz_1e21_V_per_m2": -9.26, "asymmetry": 0.01, "Vzz_axis": "along its bonds to S and Se", "isotope": "63Cu", "quadrupole_coupling_size_MHz": 49.3, "highest_NQR_line_MHz": 24.6}, "Ge": {"Vzz_1e21_V_per_m2": 1.12, "asymmetry": 0.57, "isotope": "73Ge", "quadrupole_coupling_size_MHz": 5.33, "highest_NQR_line_MHz": 0.864}, "Se": {"Vzz_1e21_V_per_m2": 29.1, "asymmetry": 0.53}, "S1": {"Vzz_1e21_V_per_m2": 13.0, "asymmetry": 0.47, "isotope": "33S", "quadrupole_coupling_size_MHz": 21.8, "highest_NQR_line_MHz": 11.3}, "S2": {"Vzz_1e21_V_per_m2": 12.9, "asymmetry": 0.48, "isotope": "33S", "quadrupole_coupling_size_MHz": 21.7, "highest_NQR_line_MHz": 11.3}, "S3": {"Vzz_1e21_V_per_m2": 12.9, "asymmetry": 0.51, "isotope": "33S", "quadrupole_coupling_size_MHz": 21.7, "highest_NQR_line_MHz": 11.3}}}, "ground_state": {"method": "r²SCAN", "program": "dft", "energy_above_hull_meV_per_atom": 49, "magnetic_order": "none"}, "notes_on_the_results": {"notes": ["By Löwdin's projections, Cu1's d orbitals hold 9.79 electrons, and dxy + dx²−y² − (dxz + dyz)/2 − dz² is +0.13, with z along the axis of Vzz; Cu2's d orbitals hold 9.81 electrons, and dxy + dx²−y² − (dxz + dyz)/2 − dz² is +0.13, with z along the axis of Vzz. These counts move charge from anions to cations, so they compare only between sites with like neighbours, and to about 0.03 electron. A positive imbalance makes Vzz more positive, but uneven p orbitals, which aren't counted, often outweigh it."]}, "run_times": {"this_property": ["r²SCAN single point with electric field gradients (8 atoms, 6×6×6 k-mesh): 14 s on 16 vCPUs (AMD EPYC).", "r²SCAN single point (8 atoms, 6×6×6 k-mesh): 18 s on 16 vCPUs (AMD EPYC).", "Together these used 8.5 vCPU-minutes."]}}